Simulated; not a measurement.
{"formula": "MgMnCu4In2", "space_group": "P4/mmm", "property": "electric field gradients and quadrupole couplings", "method": {"name": "r²SCAN", "program": "dft", "known_error": "In our tests on 74 crystals, none a known magnet or with a U, 83 quadrupole couplings lay typically 10% from the measured ones, but small ones can be far off, and in four salts with nearly degenerate d orbitals Fe's Mössbauer splittings were mostly 1.6 to 3 times too large."}, "notes": ["The gradients are for atoms at rest. Vzz is the tensor's principal value of largest size. A coupling is the size of eQVzz/h, for the isotope's tabulated quadrupole moment Q (Stone, IAEA, INDC(NDS)-0833, 2021). A site's number counts its element's sites in the structure's order.", "Spin–orbit coupling is left out, which can move the gradients at and beside In. In our tests it moved some heavy elements' by next to nothing, and Bi's in Bi₂Se₃ by over half.", "The gradients are those of the magnetic state, whose order, uneven filling of the orbitals or slight distortion can give a site a gradient or an asymmetry that the structure's symmetry forbids. Where it makes a site's atoms differ, the largest is given. An NQR line leaves out the hyperfine field of that order, which would split it.", "The remaining notes are on the crystal's structure and ground state.", "r²SCAN can give a metal moments that are too large, or that the real one lacks, and can choose the wrong order."], "caution": "Some of these results are doubtful; see the notes after them.", "values": {"sites": {"Mg": {"Vzz_1e21_V_per_m2": -0.16, "asymmetry": 0.0, "isotope": "25Mg", "quadrupole_coupling_size_MHz": 0.788, "highest_NQR_line_MHz": 0.236}, "Mn": {"Vzz_1e21_V_per_m2": 0.39, "asymmetry": 0.0, "isotope": "55Mn", "quadrupole_coupling_size_MHz": 3.08, "highest_NQR_line_MHz": 0.923}, "Cu": {"Vzz_1e21_V_per_m2": 0.66, "asymmetry": 0.65, "Vzz_axis": "at right angles to c", "isotope": "63Cu", "quadrupole_coupling_size_MHz": 3.53, "highest_NQR_line_MHz": 1.88}, "In1": {"Vzz_1e21_V_per_m2": 1.63, "asymmetry": 0.0, "isotope": "115In", "quadrupole_coupling_size_MHz": 30.4, "highest_NQR_line_MHz": 5.06}, "In2": {"Vzz_1e21_V_per_m2": -2.87, "asymmetry": 0.0, "isotope": "115In", "quadrupole_coupling_size_MHz": 53.5, "highest_NQR_line_MHz": 8.91}}}, "structure": {"cell": {"a": 4.434, "c": 6.181}, "sites": [["Mg", "1a", 0, 0, 0], ["Mn", "1d", 0.5, 0.5, 0.5], ["Cu", "4i", 0, 0.5, 0.2601], ["In", "1b", 0, 0, 0.5], ["In", "1c", 0.5, 0.5, 0]], "relaxed_in": "r²SCAN", "starting_structure": "a calculated one from the Open Quantum Materials Database"}, "ground_state": {"method": "r²SCAN", "program": "dft", "energy_above_hull_meV_per_atom": 46, "magnetic_order": "ferromagnetic"}, "notes_on_the_results": {"notes": ["By Löwdin's projections, Cu's d orbitals hold 9.79 electrons, and dxy + dx²−y² − (dxz + dyz)/2 − dz² is −0.01, with z along the axis of Vzz. These counts move charge from anions to cations, so they compare only between sites with like neighbours, and to about 0.03 electron. A positive imbalance makes Vzz more positive, but uneven p orbitals, which aren't counted, often outweigh it.", "At Mg, Mn, In1 and In2, a coarser mesh of k-points may change the gradient by up to a quarter, or by 0.04 × 10²¹ V/m² where it is small."]}, "run_times": {"this_property": ["r²SCAN single point with electric field gradients, 2 runs (8 atoms, spin-polarised): 33 s (3,042 k-points) and 58 s (1,536 k-points) on 16 vCPUs.", "r²SCAN single point (8 atoms, 768 k-points, spin-polarised): 2.5 min on 4 vCPUs (Intel Xeon).", "Together these used 34 vCPU-minutes."]}}